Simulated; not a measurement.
{"formula": "CrO3", "space_group": "Ama2", "property": "quasiparticle band gap", "method": {"name": "G₀W₀ from r²SCAN with the DFT code's correction for the incomplete basis, without phonons or spin–orbit coupling", "program": "The DFT code, with the basis correction from", "known_error": "In our tests on 28 compounds of Ti, V or Cr, G₀W₀ from r²SCAN with the basis correction and the self-energy's diagonal alone missed 9 measured band gaps by 0.3 eV on average (by 6% in the median) and by 0.9 at worst, and was too wide in 7 and too narrow in 2. It lay from 0.27 eV below to 2.61 eV above the 19 measured optical gaps, which excitons can lower, and differed from them by 32% in the median. Spin–orbit coupling was included in 24 of those tests."}, "notes": ["Excitons absorb light below this gap: by some tens of meV in a covalent semiconductor, by up to several tenths of an eV in an oxide, and by 1 to 4 eV where molecular ions or separate groups, such as NO₂⁻ or VO₄³⁻, hold them.", "Coordinates of k are in the reciprocal axes of the conventional cell."], "structure": {"cell": {"a": 5.684, "b": 8.253, "c": 4.683}, "sites": [["Cr", "4b", 0.25, 0.1033, 0], ["O", "4a", 0, 0, 0.1158], ["O", "4b", 0.25, 0.1192, 0.6679], ["O", "4b", 0.25, 0.2778, 0.1313]], "relaxed_in": "r²SCAN+rVV10", "starting_structure": "a calculated one from the Materials Project"}, "values": {"band_gap_eV": 3.74, "gap_type": "indirect", "valence_top_at": "zone-boundary point k = (0.5, 0.5, 0.5)", "conduction_bottom_at": "near k = (0, 0, 0.4)", "least_direct_gap_eV": 3.82, "least_direct_gap_at": "zone-boundary point k = (0, 0.5, 0.5)", "numerical_error_eV": 0.25, "quasiparticle_weight_at_valence_top": 0.69, "quasiparticle_weight_at_conduction_bottom": 0.72, "gap_between_the_same_states_in_r²SCAN_eV": 2.26, "gap_between_the_same_states_with_bare_exchange_eV": 13.0}, "measured": ["Measured: band gap 2.0 eV.", "Measured: optical gap 2.0 eV."], "ground_state": {"method": "r²SCAN+rVV10", "program": "dft", "energy_above_hull_meV_per_atom": 43, "band_gap_eV": 2.25, "magnetic_order": "none"}, "notes_on_the_results": {"notes": ["G₀W₀ starts from r²SCAN without rVV10, whose gap on this structure is 2.26 eV.", "On 64 k-points, with the screening and the empty bands cut off at 100 eV, G₀W₀'s gap is an unconverged 4.08 eV between the final edge states. Extrapolating the mesh, from 32 and 64 points, changes that by 0.00 eV. The DFT code's own correction for the incomplete basis, taken from two further runs on that finer mesh, one without it and one with it and with the program's own choice of bands and screening cutoff, changes it by −0.34 eV. An edge lies between the mesh's points, where the correction is interpolated. The numerical error is about ±0.25 eV, mostly from the basis. The basis's share of that error isn't measured for this crystal, but is taken as 40% of the correction, and at least 0.25 eV.", "The compact d levels of Cr converge very slowly with the basis in GW, so where they form a band edge, the gap rests on the DFT code's correction for that basis, and may be off by a few tenths of an eV. Its accuracy isn't established for Cr, where the error may be larger.", "As is usual, this G₀W₀ takes only the self-energy's diagonal, and linearises the quasiparticle equation. The weights Z are from the runs without the basis correction.", "The DFT code gives the quasiparticle levels and their correction for the basis, and our own scripts extrapolate them in k-points and interpolate them onto a denser mesh of k-points."]}, "run_times": {"this_property": ["G₀W₀@r²SCAN quasiparticle energies with their ground state, 2 runs (8 atoms, 281 bands, 100 eV screening cutoff): 27 s (32 k-points) and 59 s (64 k-points) on 4 vCPUs (AMD EPYC).", "r²SCAN+rVV10 single point with band energies (8 atoms, 90 k-points, bands at 13 k-points): 7 s on 4 vCPUs (AMD EPYC).", "G₀W₀@r²SCAN quasiparticle energies without the basis correction, with their ground state (8 atoms, 64 k-points, 281 bands, 100 eV screening cutoff): 2.7 min on 4 vCPUs (Intel Xeon).", "G₀W₀@r²SCAN quasiparticle energies with the basis correction, with their ground state (8 atoms, 64 k-points, 204 bands, 100 eV screening cutoff): 3.2 min on 4 vCPUs (Intel Xeon).", "Together these used 30 vCPU-minutes."]}}